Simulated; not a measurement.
{"formula": "SrAl4O7", "space_group": "C2/c", "property": "effective masses", "method": {"name": "r²SCAN without spin–orbit coupling or phonons, as the bare bands' conductivity masses, averaged over each edge's carriers at 300 K", "program": "The DFT code and BoltzTraP2 26.3.1", "known_error": "In our tests against HSE06 with spin–orbit coupling, r²SCAN's mean masses were 8% off for the electrons of 12 semiconductors and 13% off for the holes of nine, which were mostly too light."}, "notes": ["A carrier's mass is the harmonic mean over directions.", "The distance to the next band is the least at one k-point, among the states within 0.1 eV of the edge.", "Values are capped at 50 mₑ. A heavier mass is only rough, and the interpolation's noise can make it far too light.", "The remaining notes are on the crystal's structure and ground state.", "The gap in r²SCAN is typically 20 to 30% too narrow, by our tests."], "values": {"electron_mass_mₑ": 0.44, "electron_masses_by_direction_mₑ": {"at 22° from a": 0.42, "along b": 0.45, "at 22° from the normal to the ab plane": 0.45}, "electron_density_of_states_mass_mₑ": 0.44, "effective_density_of_conduction_states_at_300_K_per_cm3": 7.2e+18, "conduction_bottom_at": "Γ", "distance_to_the_next_conduction_band_eV": 2.4, "hole_mass_mₑ": 2.1, "hole_masses_by_direction_mₑ": {"along c": 0.69, "normal to the bc plane": "over 50", "along b": "over 50"}, "hole_density_of_states_mass_mₑ": 6.6, "effective_density_of_valence_states_at_300_K_per_cm3": 4.2e+20, "valence_top_at": "Γ", "distance_to_the_next_valence_band_eV": 0.67}, "structure": {"cell": {"a": 13.058, "b": 9.03, "c": 5.549, "beta": 106.17}, "sites": [["Sr", "4e", 0, 0.1894, 0.25], ["Al", "8f", 0.1214, 0.4402, 0.7654], ["Al", "8f", 0.1686, 0.0867, 0.7941], ["O", "4e", 0, 0.4749, 0.25], ["O", "8f", 0.119, 0.0377, 0.045], ["O", "8f", 0.1249, 0.259, 0.6704], ["O", "8f", 0.1903, 0.445, 0.097]], "relaxed_in": "r²SCAN", "starting_structure": "a measured one from the Crystallography Open Database"}, "ground_state": {"method": "r²SCAN", "program": "dft", "energy_above_hull_meV_per_atom": 12, "magnetic_order": "none"}, "notes_on_the_results": {"notes": ["Holes, whose edge lies at Γ: 0.69 mₑ along c, 170 normal to the bc plane and 210 along b, with a harmonic mean of 2.07. Their density-of-states mass, with all bands and valleys, is 6.55 mₑ. At the edge's own wavevector, the next band lies 0.75 eV lower. Among the states within 0.1 eV of the edge, that vertical distance falls to about 0.67 eV."]}, "run_times": {"this_property": ["r²SCAN single point with band energies, 5 runs (24 atoms, 32 k-points): from 11 s (bands at 57 k-points) to 36 s (bands at 258 k-points) on 16 vCPUs, summing to 2.2 min.", "BoltzTraP2, band interpolation and Boltzmann transport (24 atoms, 2 bands, 475 irreducible k-points): 4 s on 4 vCPUs (AMD EPYC).", "Together these used 35 vCPU-minutes."]}}